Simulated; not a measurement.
{"formula": "Cs3Bi2I6Cl3", "space_group": "P-3m1", "property": "relaxed structure and ground state", "method": {"name": "optB88-vdW", "program": "VASP 6.6.1", "in_general": "The crystal is relaxed with density functional theory in VASP, a plane-wave PAW code, using optB88-vdW, a nonlocal van der Waals functional, with spin. DFT starts from a learned potential's guess (PET-MAD or PET-OMat) where that lies near the starting structure, and from the starting structure too where the guess goes far. A few collinear magnetic orders are tried wherever a moment survives, and the relaxation keeps the starting symmetry unless such an order lowers it. All this is at 0 K, for perfectly ordered crystals, without zero-point energy, spin–orbit coupling or a Hubbard U. VASP gives the energies, forces and stresses, and our own optimiser moves the atoms and the cell, with the stress corrected for the finite cutoff.", "caveats": ["Spin–orbit coupling, which is left out, may narrow this gap. In our tests on 266 insulators with bismuth, pooled over methods from PBE and r²SCAN to hybrids and G₀W₀, it took 0.45 eV off the gap in the median, and up to 1.7."]}, "structure": {"cell": {"a": 8.264, "c": 9.997}, "sites": [["Cs", "1a", 0, 0, 0], ["Cs", "2d", "1/3", "2/3", 0.3116], ["Bi", "2d", "1/3", "2/3", 0.8339], ["I", "6i", 0.162, 0.838, 0.6687], ["Cl", "3e", 0.5, 0, 0]], "relaxed_in": "optB88-vdW", "starting_structure": "a calculated one, made by putting other elements into a structure from the Materials Project or the Crystallography Open Database and relaxing it with the learned potential PET-OMat", "before_relaxation": {"space_group": "P-3m1", "cell": {"a": 8.418, "c": 10.367}, "sites": [["Cs", "1a", 0, 0, 0], ["Cs", "2d", "1/3", "2/3", 0.3162], ["Bi", "2d", "1/3", "2/3", 0.8423], ["I", "6i", 0.1659, 0.8341, 0.679], ["Cl", "3e", 0.5, 0, 0]]}}, "values": {"volume_Å3_per_atom": 42.24, "density_g_per_cm3": 4.73, "formation_energy_eV_per_atom": -1.244, "band_gap_eV": 1.89, "least_direct_gap_eV": 1.94, "magnetic_order": "none"}, "notes_on_the_results": {"notes": ["Relaxed Cs₃Bi₂I₆Cl₃: space group P-3m1, 14 atoms in the primitive cell, 42.24 Å³ per atom, 4.73 g/cm³", "Neighbours: Cs1 has 6 I at 4.04 Å and 6 Cl at 4.13 Å [CsI₆Cl₆ cuboctahedron]. Cs2 has 3 Cl at 3.92 Å and 9 I (6 at 4.14 and 3 at 4.33 Å) [CsCl₃I₉ cuboctahedron]. Bi has 3 Cl at 2.91 Å and 3 I at 2.96 Å. I has 1 Bi at 2.96 Å and 4 Cs (1 at 4.04, 2 at 4.14 and 1 at 4.33 Å). Cl has 2 Bi at 2.91 Å (180° apart) and 4 Cs (2 at 3.92 and 2 at 4.13 Å).", "Formation energy: −1.244 eV per atom, from bcc Cs (space group Im-3m), rhombohedral Bi (space group R-3m), solid I₂ (space group Cmce) and Cl₂ molecules.", "Magnetism: no moments survive from a start with parallel spins.", "Band gap (optB88-vdW): 1.89 eV, indirect, from A to Γ. The least direct gap is 1.94 eV, at Γ. Spin–orbit coupling, which is left out, may narrow this gap. In our tests on 266 insulators with bismuth, pooled over methods from PBE and r²SCAN to hybrids and G₀W₀, it took 0.45 eV off the gap in the median, and up to 1.7."]}, "run_times": {"this_calculation": ["The learned potential PET-MAD, first guess at the structure, which DFT may not use (14 atoms): 13 s on 4 vCPUs (Intel Xeon).", "VASP, optB88-vdW single point (14 atoms, 9 k-points, spin-polarised, light settings): 58 s on 16 vCPUs (Intel Xeon).", "The learned potential PET-OMat, finite-difference Hessian to precondition DFT's relaxation, 2 runs (14 atoms): 9 to 11 s each on 4 vCPUs (AMD EPYC).", "VASP, optB88-vdW relaxation, 2 runs (14 atoms): 3.1 min (36 k-points, 3 steps) and 7.3 min (9 k-points, 5 steps) on 16 vCPUs.", "VASP, optB88-vdW single point with band energies (14 atoms, 18 k-points, bands at 77 k-points): 4.3 min on 16 vCPUs (Intel Xeon).", "Together these used 4.2 vCPU-hours."]}}